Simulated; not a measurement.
{"formula": "Ca3CdBr6Cl2", "space_group": "C2/m", "property": "relaxed structure and formation energy", "method": {"name": "r²SCAN+rVV10", "program": "dft"}, "notes": ["A learned potential took the relaxation's first steps, and DFT finished it. No distortion of lower symmetry was looked for, except any that an order of spins or orbitals brings, so the crystal may be unstable against one.", "The hull is built from a list of measured and predicted phases of these elements, in the same method. Most of those were relaxed by a learned potential and then loosely by DFT, which in a few left the potential's cell as it was.", "A label such as Ca1 counts that element's sites, in the structure's order.", "The formation energy is relative to fcc Ca, hcp Cd, solid Br₂ and Cl₂ molecules.", "Our list of phases has no other structure of this formula, so none was compared.", "The gap of a halide in r²SCAN+rVV10 is typically 25 to 35% too narrow, by our tests."], "structure": {"cell": {"a": 13.977, "b": 8.19, "c": 6.286, "beta": 93.83}, "sites": [["Ca", "2a", 0, 0, 0], ["Ca", "4f", 0.25, 0.25, 0.5], ["Cd", "2d", 0, 0.5, 0.5], ["Br", "4i", 0.3454, 0, 0.7499], ["Br", "8j", 0.087, 0.2551, 0.7558], ["Cl", "4i", 0.1667, 0, 0.2605]], "relaxed_in": "r²SCAN+rVV10", "before_relaxation": {"source": "a calculated one from the Alexandria database", "space_group": "C2/m", "cell": {"a": 14.217, "b": 8.316, "c": 6.436, "beta": 94.14}, "sites": [["Ca", "2a", 0, 0, 0], ["Ca", "4f", 0.25, 0.25, 0.5], ["Cd", "2d", 0, 0.5, 0.5], ["Br", "4i", 0.346, 0, 0.7419], ["Br", "8j", 0.0877, 0.2534, 0.754], ["Cl", "4i", 0.1653, 0, 0.2652]]}}, "values": {"formation_energy_eV_per_atom": -2.088, "energy_above_hull_meV_per_atom": 25, "cohesive_energy_eV_per_atom": 3.71, "band_gap_eV": 3.79, "gap_is_direct": true, "least_direct_gap_eV": 3.79, "density_g_per_cm3": 3.62, "volume_Å3_per_atom": 29.92, "magnetic_order": "none", "dimensions_of_bonding": 3, "is_polar": false, "nearest_neighbours_Å": {"Ca–Cl": 2.75, "Cd–Br": 2.76}, "neighbours": {"Ca1": "2 Cl at 2.76 Å and 4 Br at 2.91 Å [CaCl₂Br₄ octahedron, angles 87 to 93°]", "Ca2": "2 Cl at 2.75 Å and 4 Br (2 at 2.86 and 2 at 2.87 Å) [CaCl₂Br₄ octahedron, angles 86 to 94°]", "Cd": "6 Br (2 at 2.76 and 4 at 2.80 Å) [CdBr₆ octahedron]", "Br1": "1 Cd at 2.76 Å and 2 Ca at 2.86 Å", "Br2": "1 Cd at 2.80 Å and 2 Ca at 2.87 and 2.91 Å", "Cl": "3 Ca (2 at 2.75 and 1 at 2.76 Å)"}, "lowest_mixture_of_other_formulas": [{"formula": "CaBr2", "space_group": "R-3m", "share_of_atoms": 0.5, "formation_energy_eV_per_atom": -2.298, "structure_is_from": "Alexandria"}, {"formula": "CdBr2", "space_group": "P6_3mc", "share_of_atoms": 0.25, "formation_energy_eV_per_atom": -1.048, "structure_is_from": "the Materials Project"}, {"formula": "CaCl2", "space_group": "Pbca", "share_of_atoms": 0.25, "formation_energy_eV_per_atom": -2.808, "structure_is_by_analogy": true}], "energy_above_that_mixture_meV_per_atom": 25}, "notes_on_the_results": {"notes": ["Through its 4 Br and 2 Cl, Ca1 shares corners with 8 Ca (Ca–Cl/Br–Ca 129 to 131°) and 4 Cd. Through its 4 Br and 2 Cl, Ca2 shares edges with 2 Ca and 2 Cd, and corners with 4 Ca (Ca–Cl/Br–Ca 129 to 131°). Through its 6 Br, Cd shares edges with 4 Ca, and corners with 4 Ca.", "The CaBr₂ in the mixture lies 7 meV per atom below a measured form, which is in space group Pnnm (COD 4031227).", "The CaCl₂ in the mixture lies 10 meV per atom below a measured form, which is in space group Pnnm (COD 1011280).", "No moments survive from a start with parallel spins.", "The band gap is direct, at Γ."], "on_the_method": {"known_error": "On compounds with a large volume per atom in our tests, it missed measured formation enthalpies by 0.06 eV per atom and volumes by 1.7% on average. Its competing phases and elements may have used any of our builds. Put on one zero, their energies agreed within 0.13 meV per atom in nine of ten, but about one magnetic run in fifty ended in another state."}}, "run_times": {"relaxation_and_ground_state": ["The learned potential PET-MAD, first guess at the structure, which DFT may not use (12 atoms): 16 s on 4 vCPUs (AMD EPYC).", "r²SCAN+rVV10 single point (12 atoms, 30 k-points, spin-polarised): 19 s on 4 vCPUs (Intel Xeon).", "r²SCAN+rVV10 single point (12 atoms, 120 k-points): 10 s on 16 vCPUs (Intel Xeon).", "r²SCAN+rVV10 relaxation (12 atoms, 30 k-points, 5 steps): 9 s on 16 vCPUs (AMD EPYC).", "r²SCAN+rVV10 single point with band energies (12 atoms, 30 k-points, bands at 76 k-points): 22 s on 16 vCPUs (Intel Xeon).", "r²SCAN+rVV10 single point with band energies (12 atoms, 30 k-points, bands at 5 k-points): 17 s on 4 vCPUs (Intel Xeon).", "Together these used 14 vCPU-minutes."]}}